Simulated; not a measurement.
{"title": "Selective deposition: the packing of a layer of hexyne [3-hexyne] on amorphous TiO₂ with 4.1 OH per nm²", "series": [{"series": "Selective deposition: a layer of hexyne [3-hexyne] on each surface", "what_changes": "the surface"}, {"series": "Selective deposition: a layer of each inhibitor on amorphous TiO₂ with 4.1 OH per nm²", "what_changes": "the inhibitor"}], "layer": "a layer of C₆H₁₁ from hexyne, held by C–O bonds, in place of some of the face's H", "equation": "hexyne + H* → C₆H₁₁*", "notation": "A star marks what is bound to the surface.", "method": {"slab": "The slab is a free film of fixed area, which a learned potential quenched from the melt and r²SCAN+rVV10 relaxed. Its lower part is held, and its back is bare. r²SCAN+rVV10 chose the places of three split water molecules on top, and found none of the potential's annealed forms lower. For this record DFT relaxed all but the 47 held atoms of the slab's 117 (Ti₃₆H₆O₇₅), in a periodic cell of 13.00 by 13.00 Å at 120° (1.46 nm²) that is 30 Å high.", "dft": "Plane-wave PAW DFT, with a cutoff of 540 eV (around which the plane waves fade out), the Γ point alone, Gaussian smearing of 0.01 eV and a dipole correction. Each gas is one molecule in a box, at the same cutoff. Structures were converged on r²SCAN+rVV10's own forces, nearly always to 0.04 eV/Å, and to 0.1 unless a doubt says otherwise, by our optimiser, in which a learned potential only chooses the next point. Each energy is then a single point with a search for lower electronic states, magnetic ones included. The values in HSE06-D3(BJ), optB88-vdW, rev-vdW-DF2 and ωB97M-V are such single points on r²SCAN+rVV10's structures, and not those methods' own minima or saddles.", "form": "Its form is the product of a first reaction on the clean face: addition of the face's O–H across its C≡C bond.", "search": "Molecules were added one at a time, from 405 starts in all, which the potential PET-MAD (PET-MAD-S 1.6, learned from r²SCAN without spin), with D3(BJ) added, relaxed and ranked. In that search each took the lowest site that was left, and the earlier ones kept theirs, though DFT may have preferred other sites at each coverage. The best were also annealed from 450 K with a second learned potential. At each listed coverage DFT took a few steps from the best few of each search, and relaxed the lowest. A lower packing may exist.", "lower_forms": "In r²SCAN+rVV10, the search for a precursor's reactions on this layer found the cell with 3 molecules 0.12 eV lower and the layer with a hole 0.14 eV lower. DFT relaxed each such form, in which molecules or protons have moved. The energies below are the lowest forms', but the structures, their other properties and the run times are the first search's. ωB97M-V wasn't run on all those forms, so some energies lack it."}, "known_errors": ["This method's transition states missed our check against measurements: r²SCAN+rVV10 put 18 of 19, mostly of small molecules on silicon and metals, lower against the gas than experiments do, and was off by 0.38 eV on average (76% of their mean size, or 3.7 decades in a rate at 250 °C), and rev-vdW-DF2 by 0.30 eV (59%). A second check judged r²SCAN+rVV10's mean errors by pass marks that we fixed beforehand. Its measurements are mostly of small molecules, and its desorptions mostly of weakly bound ones, near 200 K. The 55 free-energy barriers to desorption from metals were 22% off, mostly too high, which passes, but is no better than guessing one value for all (rev-vdW-DF2 was 30% off, mostly too low, and misses). Without Au and Ag r²SCAN+rVV10's error is 32%, which would miss. The 31 on bare oxides and graphite were 18% off, which passes (rev-vdW-DF2 was 29% off, and misses). The 20 prefactors of desorption were 1.5 decades off, mostly too high, which only just passes, but is no better than guessing one value for all. The 16 free-energy barriers to a first reaction on metals were 26% off, mostly too low, which misses (rev-vdW-DF2 was 26% off, mostly too low, and misses). The 14 free-energy barriers to a layer's decomposition on metals were 51% off, mostly too high, which misses, and is no better than guessing one value for all (rev-vdW-DF2 was 50% off, and misses). The worst was four times too high, in a perfect layer that left its fragments no free site, and 3 more layers gave no value. The 10 chances that a precursor reacts at a collision were 4.2 decades off, too high in 8, which misses, and is no better than guessing one value for all (rev-vdW-DF2 was 4.0 decades off, too high in 8, and misses). About half of those references are our estimates from the dose that saturates a face, whereas the calculation is for its best site. The 12 chances that H₂ or CH₄ reacts at a collision with a metal were 1.6 decades off, too high in 12, which passes (rev-vdW-DF2 was 1.0 decades off, too high in 10, and passes). The 43 full layers' densities were 27% off, which misses. On metals the outcome was right for 42 of 43 molecules that react on heating, and 18 of 27 that leave whole, which misses. Another 5 of its slowest cases hadn't ended. No rate was checked for a precursor of Mo, Ru or Hf, on a native oxide, or for any precursor on a layer.", "Of 30 random early layers that were searched again, twice as hard and from another seed, 28 (nine on conductors) were compared in r²SCAN+rVV10, as the other two had since been given another form. The full layer's count changed in 10 (36%), by one molecule in seven and by two in three, so its density is rough. At the same coverage the mean energy of adding moved by 0.05 eV on average (4% of its mean size), either way. The first molecule's moved by over 0.1 eV in five, and by 0.69 eV (32%) at most.", "This is one patch of 1.5 nm² of one glass, whose sites differ from each other and from other patches'. It has a hollow about 5 Å deep. In r²SCAN+rVV10 its three water molecules gain 1.35, 1.05 and 0.44 eV in turn, so the last is too weakly bound to stay even in moist air, and the second would probably desorb in a hot, dry reactor.", "Every molecule takes one form, that of the first on the clean face, and counts only if it lies about as close to the face as that. Later reactions, such as further bonds to the face or cross-links, are left out, as are the barriers to adding each molecule. The cell holds a whole number of molecules, so the density comes in steps of 0.68 per nm². A real layer has disorder and gaps that so small a cell can't show.", "Energies are electronic ones, extrapolated to no smearing, with no zero-point, thermal or entropy terms and no spin–orbit coupling. They hold for this slab and coverage, and the slab's size wasn't varied for this case.", "These are calculated steps on ideal slabs, and no forecast of whether or where a film grows, even where the methods agree. A rule that we built on such steps called 22 of 50 published cases of selective deposition rightly (44%), where always saying “no selectivity” gets 25."], "doubts": ["Some of these results are doubtful; see the notes after them."], "coverages": {"about": "An energy of adding is the equation's, for each molecule that was added since the row before, and is negative where that is favourable. Heights are those of each molecule's top atom above the clean face's four highest heavy atoms. The hidden share and the widest opening (a circle's diameter) are of the molecules' van der Waals spheres, seen from straight above. The spacing is the mean distance to the nearest molecule's foot. Charges are Bader's, for each molecule's largest fragment. All but the energies are r²SCAN+rVV10's.", "in_order": [{"molecules": 0, "per_nm2": 0.0, "protons_on_the_face": {"O–H": 6}, "dipole_e_Å": 0.3, "levels_from_the_vacuum_eV": {"highest_filled": -7.82, "lowest_empty": -4.6}}, {"molecules": 1, "per_nm2": 0.7, "energy_of_adding_eV": {"r²SCAN+rVV10": -1.95, "rev-vdW-DF2": -1.87, "optB88-vdW": -2.06, "HSE06-D3(BJ)": -2.12, "ωB97M-V": -1.82}, "bonds_to_the_face": {"C–O": {"for_each_molecule": 1.0, "mean_Å": 1.36}}, "heights_Å": [2.2], "spacing_Å": 13.0, "hidden_share": 0.24, "widest_opening_Å": 8.5, "charge_e": 0.69, "protons_on_the_face": {"O–H": 5}, "dipole_e_Å": 0.42, "levels_from_the_vacuum_eV": {"highest_filled": -5.69, "lowest_empty": -4.45}}, {"molecules": 2, "per_nm2": 1.4, "bonds_to_the_face": {"C–O": {"for_each_molecule": 1.0, "mean_Å": 1.36}}, "heights_Å": [2.7, 3.1], "spacing_Å": 7.2, "hidden_share": 0.49, "widest_opening_Å": 7.0, "charge_e": 0.67, "protons_on_the_face": {"O–H": 4}, "dipole_e_Å": 0.59, "levels_from_the_vacuum_eV": {"highest_filled": -5.5, "lowest_empty": -4.25}}, {"molecules": 3, "per_nm2": 2.0, "bonds_to_the_face": {"C–O": {"for_each_molecule": 1.0, "mean_Å": 1.36}}, "heights_Å": [2.7, 3.4, 4.3], "spacing_Å": 5.3, "hidden_share": 0.68, "widest_opening_Å": 4.3, "charge_e": 0.68, "protons_on_the_face": {"O–H": 3}, "dipole_e_Å": 0.78, "levels_from_the_vacuum_eV": {"highest_filled": -5.27, "lowest_empty": -4.01}}, {"molecules": 4, "per_nm2": 2.7, "is": "the full layer", "bonds_to_the_face": {"C–O": {"for_each_molecule": 1.0, "mean_Å": 1.36}, "C–Ti": {"for_each_molecule": 0.5, "mean_Å": 2.56}}, "heights_Å": [2.7, 3.4, 3.9, 4.4], "spacing_Å": 4.5, "hidden_share": 0.89, "widest_opening_Å": 1.6, "charge_e": 0.68, "protons_on_the_face": {"O–H": 2}, "dipole_e_Å": 1.08, "levels_from_the_vacuum_eV": {"highest_filled": -5.01, "lowest_empty": -3.65}}, {"molecules": 5, "per_nm2": 3.4, "is": "one more than the full layer", "bonds_to_the_face": {"C–O": {"for_each_molecule": 1.0, "mean_Å": 1.36}, "C–Ti": {"for_each_molecule": 0.2, "mean_Å": 2.63}}, "heights_Å": [2.7, 4.2, 4.5, 4.6, 6.4], "spacing_Å": 3.9, "hidden_share": 0.94, "widest_opening_Å": 1.1, "charge_e": 0.67, "protons_on_the_face": {"O–H": 1}, "dipole_e_Å": 1.37, "levels_from_the_vacuum_eV": {"highest_filled": -4.88, "lowest_empty": -3.25}}]}, "full_layer": {"criterion": "By our own criterion the layer is full once further molecules would each gain over 0.7 eV less than the first, on average. That includes 0.2 eV, as its first molecule lies deeper than in the separate calculation on the clean face. The rest is the least limit that we use.", "molecules": 4, "per_nm2": 2.7, "count_by_each_method_among_the_listed_coverages": {"r²SCAN+rVV10": 4, "rev-vdW-DF2": 4, "optB88-vdW": 4, "HSE06-D3(BJ)": 4}}, "values": [{"quantity": "the energy of adding the first molecule", "eV": {"r²SCAN+rVV10": -1.95, "rev-vdW-DF2": -1.87, "optB88-vdW": -2.06, "HSE06-D3(BJ)": -2.12, "ωB97M-V": -1.82}, "agreement": "The slab's 5 methods with dispersion agree on the sign, and span 0.30 eV, or 15% of r²SCAN+rVV10's value."}, {"quantity": "the mean energy of adding a molecule, up to the full layer", "eV": {"r²SCAN+rVV10": -1.76, "rev-vdW-DF2": -1.67, "optB88-vdW": -1.86, "HSE06-D3(BJ)": -1.84, "ωB97M-V": -1.64}, "agreement": "The slab's 5 methods with dispersion agree on the sign, and span 0.22 eV, or 13% of r²SCAN+rVV10's value."}], "structure": {"about": "The full layer as r²SCAN+rVV10 relaxed it, in Å, without the hydrogens on carbon. The vacuum lies along +z.", "cell_in_the_plane": [[13.0, 0.0], [-6.5, 11.26]], "molecules": ["C -4.78 6.89 18.56; C -4.24 8.32 18.59; C -2.85 8.39 18.07; C -2.34 9.24 17.16; C -3.04 10.38 16.48; C -2.30 11.71 16.63", "C 0.54 7.28 19.57; C 1.10 6.14 18.71; C 2.37 6.53 18.02; C 3.61 6.10 18.30; C 4.00 5.06 19.31; C 4.52 3.79 18.65", "C 6.12 10.23 20.34; C 6.69 11.18 19.29; C 6.11 10.90 17.94; C 6.40 11.60 16.83; C 7.39 12.73 16.77; C 6.88 14.10 17.25", "C 10.53 3.78 20.05; C 9.39 2.95 19.47; C 9.85 2.07 18.35; C 9.48 0.79 18.13; C 8.67 -0.09 19.04; C 7.16 -0.01 18.79"], "atoms_of_the_face_that_they_are_bonded_to": "Ti 8.99 1.92 15.91; O 5.81 11.27 15.65; O 4.69 6.59 17.64; O 9.79 0.28 16.91; O -1.05 9.09 16.75"}, "notes_on_the_results": {"doubts": ["Its first molecule's energy is -1.95 eV in r²SCAN+rVV10, where the separate calculation of its reactions on the clean face gave -1.28, at another site or in another pose or cell."]}, "run_times": ["search for a layer's packing with the learned potential PET-MAD and D3(BJ), 6 runs (134 to 219 atoms): 422 to 950 s each on 32 vCPUs (AMD EPYC, Intel Xeon).", "r²SCAN+rVV10 relaxation, with the learned potential PET-MAD choosing the steps, 3 runs (117 to 165 atoms): 31 to 198 s each on 16 vCPUs (AMD EPYC).", "r²SCAN+rVV10 single point, with a search for lower electronic states, 8 runs (117 to 197 atoms): 110 to 401 s each on 16 vCPUs (AMD EPYC).", "anneals by molecular dynamics, and relaxations with a learned potential, and not DFT, 5 runs (133 to 197 atoms): 124 to 162 s each on one shared H100.", "r²SCAN+rVV10 start of a relaxation, with the learned potential PET-MAD choosing the steps, 25 runs (133 to 197 atoms): 76 to 294 s each on 16 vCPUs (AMD EPYC, Intel Xeon).", "r²SCAN+rVV10 relaxation of a molecule in the DFT code, with the learned potential PET-MAD choosing the steps (16 atoms): 64 s on 8 vCPUs (AMD EPYC).", "r²SCAN+rVV10 single point of a molecule in the DFT code, with a search for lower electronic states (16 atoms): 82 s on 8 vCPUs (AMD EPYC).", "search for a layer's weakest molecule with the learned potential PET-MAD and D3(BJ) (185 atoms): 208 s on 16 vCPUs (AMD EPYC).", "rev-vdW-DF2 single point, with a search for lower electronic states, 7 runs (117 to 197 atoms): 77 to 118 s each on 16 vCPUs (AMD EPYC, Intel Xeon).", "optB88-vdW single point, with a search for lower electronic states, 7 runs (117 to 197 atoms): 57 to 125 s each on 16 vCPUs (AMD EPYC).", "HSE06-D3(BJ) single point, with a search for lower electronic states, 7 runs (117 to 197 atoms): 19 to 28 s each on one H200.", "ωB97M-V single point, with a search for lower electronic states, 7 runs (117 to 197 atoms): 38 to 63 s each on one H200.", "rev-vdW-DF2 single point of a molecule in the DFT code, with a search for lower electronic states (16 atoms): 60 s on 8 vCPUs (AMD EPYC).", "optB88-vdW single point of a molecule in the DFT code, with a search for lower electronic states (16 atoms): 50 s on 8 vCPUs (AMD EPYC).", "HSE06-D3(BJ) single point of a molecule in the DFT code, with a search for lower electronic states (16 atoms): 47 s on 8 vCPUs (AMD EPYC).", "ωB97M-V single point of a molecule in the DFT code, with a search for lower electronic states (16 atoms): 217 s on 8 vCPUs (AMD EPYC)."]}